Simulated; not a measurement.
{"formula": "BaCaMnF7", "space_group": "P2_1/c", "property": "refractive index and optical absorption", "method": {"name": "r²SCAN+U by independent particles, moved to HSE06's gap, without excitons, local fields, phonons or spin–orbit coupling", "program": "dft", "known_error": "We have no test on magnets, and in our tests on 54 other crystals with direct gaps over 1.2 eV, it missed the refractive index measured below the gap by 3% on average."}, "notes": ["In a magnet one shift for all transitions is crude, and those within an ion's own shell, which colour many such crystals, are missing.", "The onsets share the error of HSE06's gap. In our tests on 44 magnetic insulators of 3d metals, HSE06 missed the measured gap, mostly an edge of absorption, by 0.7 eV on average, and was usually too wide.", "Coordinates of k are in the reciprocal axes of the conventional cell.", "The remaining notes are on the crystal's structure and ground state.", "In our tests on five chlorides and bromides, the gap in r²SCAN with a U was up to 1.5 eV too narrow. We have tested no fluoride, whose gap may be several eV too narrow.", "r²SCAN+U can choose the wrong magnetic order, or give one to a crystal that really has none."], "caution": "The crystal's structure or ground state is in some doubt; see the notes after the results.", "structure": {"cell": {"a": 5.66, "b": 10.849, "c": 9.324, "beta": 94.13}, "sites": [["Ba", "4e", 0.2207, 0.1582, 0.4744], ["Ca", "4e", 0.226, 0.5726, 0.3685], ["Mn", "4e", 0.2997, 0.654, 0.7082], ["F", "4e", 0.0106, 0.7505, 0.7831], ["F", "4e", 0.1154, 0.5173, 0.1465], ["F", "4e", 0.1419, -0.0198, 0.1149], ["F", "4e", 0.2215, 0.7395, 0.54], ["F", "4e", 0.4106, 0.1066, 0.9129], ["F", "4e", 0.3936, 0.5586, 0.8633], ["F", "4e", 0.4906, 0.713, 0.283]], "relaxed_in": "r²SCAN+U (U = 1.7 eV on Mn)", "starting_structure": "a calculated one from the Materials Project"}, "values": {"refractive_index_at_long_wavelengths": 1.53, "electronic_permittivity": 2.33, "refractive_index_at_589_nm": 1.54, "refractive_index_at_589_nm_by_polarisation": {"at 24° from a": 1.49, "along b": 1.55, "at 28° from c": 1.57}, "birefringence_at_long_wavelengths": 0.072, "birefringence_at_589_nm": 0.077, "abbe_number": 67, "onset_of_direct_absorption_at_1_per_μm_eV": 3.96, "onset_above_band_gap_eV": 0.04, "onset_of_direct_absorption_at_10_per_μm_eV": 7.03, "direct_absorption_at_589_nm_per_μm": 0, "efficiency_of_an_ideal_solar_cell_0.5_μm_thick_by_direct_absorption_percent": 0.0}, "ground_state": {"method": "r²SCAN+U", "program": "dft", "energy_above_hull_meV_per_atom": 35, "magnetic_order": "antiferromagnetic", "kind_of_order_is_decided_in_this_method": false}, "notes_on_the_results": {"notes": ["Every transition is moved up by 1.82 eV, which makes the least direct gap 3.91 eV, as in HSE06. That is also its band gap.", "The transition across r²SCAN+U's least direct gap, at the zone-boundary point k = (0, 0, 0.5), is forbidden or nearly so: its Kane energy 2|p|²/m is under 0.01 eV. No transition at that point up to 3.0 eV higher has a mean Kane energy of 1 eV.", "Some polarisation reaches 1 per μm at 3.93 eV, and each has done so by 5.41 eV. But they don't all reach it at once until 6.30 eV.", "Up to 11 eV, the mean ε₂, smoothed by 0.1 eV, has peaks of 0.33 at 6.6 eV, 0.75 at 7.2 eV, 1.3 at 8.4 eV and 1.4 at 9.6 eV.", "The remaining notes are on the crystal's structure and ground state.", "The crystal's relaxation moved far from the starting structure.", "The magnetic order is undecided, since the lowest states are too close to rank with confidence.", "The gap depends on the order: in r²SCAN+U and on the same k-points, another state, with a net moment of 2.0 μB per formula unit, has a gap that is 0.07 eV narrower."]}, "run_times": {"this_property": ["HSE06 single point with band energies (40 atoms, 12 k-points, bands at 4 k-points, spin-polarised): 93 s on 32 vCPUs (AMD EPYC).", "r²SCAN+U single point with independent-particle optics (40 atoms, 72 k-points, 349 bands, k·p interpolation between the k-points, spin-polarised): 3.9 min on 16 vCPUs (AMD EPYC).", "r²SCAN+U single point with independent-particle optics (40 atoms, 72 k-points, 1 k-point for the optics, 117 empty bands, spin-polarised): 4.3 min on 16 vCPUs (AMD EPYC).", "Together these used 3.0 vCPU-hours."]}}